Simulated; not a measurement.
{"formula": "SrGdCrO4", "space_group": "I4mm", "property": "refractive index and optical absorption", "method": {"name": "r²SCAN+U by independent particles, moved to HSE06's gap, without excitons, local fields, phonons or spin–orbit coupling", "program": "dft", "known_error": "We have no test on magnets, and in our tests on 54 other crystals with direct gaps over 1.2 eV, it missed the refractive index measured below the gap by 3% on average."}, "notes": ["In a magnet one shift for all transitions is crude, and those within an ion's own shell, which colour many such crystals, are missing. r²SCAN+U misplaces the f levels of Gd, so the transitions from or to them are unreliable.", "The onsets share the error of HSE06's gap. In our tests on 44 magnetic insulators of 3d metals, HSE06 missed the measured gap, mostly an edge of absorption, by 0.7 eV on average, and was usually too wide.", "The remaining notes are on the crystal's structure and ground state.", "In our tests on oxides, the gap in r²SCAN with a U missed measured ones by 0.5 eV on average, and was about as often too wide as too narrow.", "r²SCAN+U can choose the wrong magnetic order, or give one to a crystal that really has none."], "caution": "Some of these results are doubtful; see the notes after them.", "values": {"refractive_index_at_long_wavelengths": 2.06, "electronic_permittivity": 4.26, "refractive_index_at_589_nm": 2.11, "refractive_index_at_589_nm_by_polarisation": {"across c": 2.09, "along c": 2.14}, "birefringence_at_long_wavelengths": 0.043, "birefringence_at_589_nm": 0.044, "abbe_number": 35, "onset_of_direct_absorption_at_1_per_μm_eV": 4.4, "onset_above_band_gap_eV": 0.32, "onset_of_direct_absorption_at_10_per_μm_eV": 4.75, "direct_absorption_at_589_nm_per_μm": 0, "efficiency_of_an_ideal_solar_cell_0.5_μm_thick_by_direct_absorption_percent": 0.0}, "structure": {"cell": {"a": 3.823, "c": 12.139}, "sites": [["Sr", "2a", 0, 0, 0], ["Gd", "2a", 0, 0, 0.2824], ["Cr", "2a", 0, 0, 0.6425], ["O", "2a", 0, 0, 0.4687], ["O", "2a", 0, 0, 0.8065], ["O", "4b", 0, 0.5, 0.1527]], "relaxed_in": "r²SCAN+U (U = 1 eV on Cr)", "starting_structure": "a guess, made by putting other elements into a known structure and scaling its cell"}, "ground_state": {"method": "r²SCAN+U", "program": "dft", "energy_above_hull_meV_per_atom": 15, "magnetic_order": "antiferromagnetic"}, "notes_on_the_results": {"notes": ["Every transition is moved up by 1.36 eV, which makes the least direct gap 4.28 eV, as in HSE06. The band gap in HSE06 is 4.07 eV, and without phonons nothing is absorbed between the two.", "The transition across r²SCAN+U's least direct gap is weak: its Kane energy 2|p|²/m is 0.04 eV, as a mean over polarisations (0.06 across c and 0.00 along c). That is summed over the 2 transitions within about 0.03 eV of the lowest. The first transition at that point whose mean Kane energy is 1 eV or more lies 1.88 eV higher.", "Some polarisation reaches 1 per μm at 4.37 eV, and at 4.52 eV all of them do, a spread of 0.16 eV. By axis, it is first reached at 4.38 eV across c and 4.52 eV along c.", "Up to 11 eV, the mean ε₂, smoothed by 0.1 eV, has peaks of 0.85 at 4.8 eV, 2.7 at 6.0 eV and 5.7 at 8.0 eV.", "The order of its spins splits polarisations that the given structure makes alike, so the spread of the onsets is unsure, and the birefringence may owe something to that order."]}, "run_times": {"this_property": ["HSE06 single point with band energies (14 atoms, 36 k-points, bands at 3 k-points, spin-polarised): 37 s on 16 vCPUs (Intel Xeon).", "r²SCAN+U single point with independent-particle optics (14 atoms, 200 k-points, 100-point k-mesh for the optics, 150 bands, k·p interpolation between the k-points, spin-polarised): 3.8 min on 4 vCPUs (Intel Xeon).", "r²SCAN+U single point with independent-particle optics (14 atoms, 200 k-points, 1 k-point for the optics, 66 empty bands, spin-polarised): 27 s on 16 vCPUs (AMD EPYC).", "Together these used 32 vCPU-minutes."]}}